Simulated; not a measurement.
{"formula": "AlSb", "crystal": "AlSb", "space_group": "F-43m", "property": "how much a point defect lowers the lattice thermal conductivity", "of": {"defect": "In on Al's site", "site": "4a (0, 0, 0)", "charge": 0, "unpaired_electrons": 0, "guest's_distance_from_that_site_in_r²SCAN_Å": 0.01, "masses_amu": {"In": 114.8, "Al": 27.0}, "1e20_per_cm3_as_percent_of_the_atoms": 0.3}, "series": ["Defects on Al's site in AlSb, at a charge of 0, as scatterers of heat", "In on Al's site in AlSb, at each charge, as a scatterer of heat", "In on Al's site in different crystals, at a charge of 0, as a scatterer of heat"], "method": {"programs": "VASP 6.6.1 for the forces, phono3py 4.13 for three-phonon scattering and the Boltzmann equation, FourPhonon 1.3 for four-phonon scattering, and our own scripts for the sum over the three lowest branches, isotope scattering (by Tamura's formula), relaxations, force constants and T-matrix", "steps": ["The defect's spin and starting structure were taken from a separate search of ours in VASP, among several structures. By that search's energies in r²SCAN+rVV10, set against HSE06's band edges, this is its stable charge for Fermi levels from 0 to 1.76 eV above the valence-band top, in a gap of 1.76 eV.", "It was relaxed in r²SCAN in supercells of 64 and 216 sites, and from r²SCAN's structure in HSE06 and in PBEsol in 64, each at that method's own lattice constants. Since one k-point can distort a defect in the small supercell, r²SCAN relaxed it there with 4 symmetric ones, and the force that one alone then leaves was taken out of the other two methods' relaxations. Its distances and stretching constants are given for the large supercell in r²SCAN, and for the small one in the other two.", "In each of those, force constants were calculated for the guest and its first neighbours, and for any far-moved or spin-bearing atoms and their neighbours, by moves of ±0.02 Å, with symmetry used for equivalent atoms. In r²SCAN's small supercell that was done for the nearest 17 atoms, out to about the second neighbours, and every method takes the outer ones' part from there. HSE06 and PBEsol take the change from the small supercell to the large one from r²SCAN. Further out, to about 12 Å, the change in the force constants comes from the defect's strain and the pure crystal's third-order constants.", "Each phonon's rate of scattering is the T-matrix's, which holds to all orders for one defect in an endless crystal (after Mingo and others, 2010). It's averaged over the defect's orientations, multiplied by the concentration, and added to the phonon's other rates. A rate that is given for a frequency is a weighted mean over the phonons within about 12% of it, each scaled to it as the fourth power (or within about 20% and as the square, for the pure crystal's). So near a sharp resonance it can be far from the rate at that very frequency. Mass and bonds interfere, so their separate parts don't add up to the whole. A resonance here is a frequency at which one scattering channel's phase shift rises through an odd multiple of π/2, where that channel scatters as strongly as it can. It may be sharp or very broad, and is counted only if the shift goes on by at least 0.1π before it falls back. The shifts are found with the crystal's spectrum smoothed over about 0.2% of its highest frequency, so a resonance that needs a sharper feature of that spectrum, such as a flat band's edge, isn't counted. In 200 tests on coarser grids of frequencies and wavevectors, 96% gave the same result within 3%. In the others the lowest resonance moved by up to 60%, or was found on only one grid.", "The pure crystal was relaxed in each method, at 0 K and with no thermal expansion. HSE06's was relaxed in r²SCAN with the hybrid's change in the forces and stress added, as found in a supercell of 64 atoms.", "Its harmonic force constants come from moving each atom by ±0.02 Å, in r²SCAN in a supercell of 216 atoms. HSE06's and PBEsol's are those, plus the method's own difference from r²SCAN in 64 atoms. Each supercell has one k-point, away from Γ, and a cutoff of 420 eV. The dipoles' long-range part has VASP's Born charges in PBEsol, and the electronic permittivity in r²SCAN from our DFT code. It's multiplied by 1.05 in HSE06 and 0.91 in PBEsol, as fitted to their distant force constants.", "Its third- and fourth-order constants were fitted to the forces in small, randomly shaken supercells, in r²SCAN and in PBEsol. HSE06 has no fit of its own. It takes r²SCAN's, with the third order multiplied by 1.04, the ratio of the two methods' cubic forces in one shaken supercell.", "The conductivity is the lattice's alone, with three-phonon, four-phonon and natural isotope scattering, and is a mean over directions unless one is named. Relaxation times were summed over a mesh of 29,791 wavevectors, except in the three lowest branches, which our own script summed over 6,000 distinct ones that crowd towards Γ. There the three- and four-phonon rates are interpolated, with the three-phonon ones near Γ calculated on meshes two and four times as fine. For longer waves than were calculated, both are taken to fall as the square of the frequency. What the full solution of the Boltzmann equation adds to the relaxation times' result was taken from a mesh of 9,261 wavevectors, and the tunnelling between branches was added."], "known_error": "This method missed our pass mark against measurements at 300 K. For 11 impurities that give few free carriers, r²SCAN's added thermal resistivity is typically off by a factor of 1.6, either way, where the mark was 1.5. The worst three are off by 2.5 to 3, and the conductivity itself typically by 22%. Of 21 pairs of their samples that differ clearly, 15 are in the right order. A twelfth impurity gave no result. The change in the force constants is cut off beyond the nearest atoms, in every method alike. Against r²SCAN's own forces for a frozen sound wave, on ten dopants, that put the bonds' part of the scattering off by about 10% in the middle of the acoustic band, and by a typical factor of 1.5 (2.7 at worst) at the lowest frequencies tested, either way. Against published calculations of 12 defects, r²SCAN's added resistivity is within 40% for nine. For three shallow dopants it's about two to four times smaller than theirs, which we haven't explained."}, "results": {"r²SCAN": {"mean_conductivity_at_300_K_W_per_m_K": {"pure": 62.6, "1e17 per cm³": 62.5, "1e18 per cm³": 61.3, "1e19 per cm³": 53.4, "1e20 per cm³": 31.4, "1e21 per cm³": 12.7}, "defects_per_cm3_that_lower_it_by": {"a tenth": 6e+18, "half": 1e+20}, "with_1e20_defects_per_cm3": {"fall_at_300_K_percent": 50, "added_thermal_resistivity_at_300_K_m_K_per_kW": 16, "conductivity_at_300_K_with_part_of_the_scattering_W_per_m_K": {"the change of mass alone": 35.2, "the change of the bonds alone": 51.4}, "other_conductivities_W_per_m_K": {"at 200 K": {"pure": 104, "with_defects": 43.5}, "at 400 K": {"pure": 42.9, "with_defects": 24.5}, "at 600 K": {"pure": 25.1, "with_defects": 16.8}, "with boundaries that limit free paths to 20 nm, at 300 K": {"pure": 6.33, "with_defects": 5.11}, "with boundaries that limit free paths to 100 nm, at 300 K": {"pure": 17.9, "with_defects": 11.4}, "with boundaries that limit free paths to 1000 nm, at 300 K": {"pure": 42.6, "with_defects": 21.3}}, "below_which_half_of_the_heat_is_carried_by_relaxation_times_at_300_K": {"frequency_THz": {"pure": 1.9}, "free_path_nm": {"pure": 350}}, "mean_scattering_rates_of_phonons_at_300_K_per_ns": {"0.5 THz": {"by_the_defects": 0.045, "by_their_mass_alone": 0.038, "by_their_bonds_alone": 0.003, "in_the_pure_crystal": 1.5}, "1 THz": {"by_the_defects": 1.8, "by_their_mass_alone": 1.0, "by_their_bonds_alone": 0.077, "in_the_pure_crystal": 2.8}, "1.5 THz": {"by_the_defects": 88, "by_their_mass_alone": 22, "by_their_bonds_alone": 2.4, "in_the_pure_crystal": 8.6}, "2 THz": {"by_the_defects": 46, "by_their_mass_alone": 32, "by_their_bonds_alone": 19, "in_the_pure_crystal": 19}, "3 THz": {"by_the_defects": 26, "by_their_mass_alone": 16, "by_their_bonds_alone": 9.4, "in_the_pure_crystal": 14}}}, "lowest_resonance": "none up to 3.7 THz, below which over 90% of the pure crystal's heat is carried", "the_guest's_neighbours": [{"to": "4 Sb", "distance_Å": 2.8, "stretching_constant_eV_per_Å2": 5.1}], "Al's_neighbours_in_the_pure_crystal": [{"to": "4 Sb", "distance_Å": 2.68, "stretching_constant_eV_per_Å2": 5.0}], "principal_stiffnesses_against_moving_that_atom_alone_eV_per_Å2": {"In": [7.6, 7.6, 7.6], "Al in the pure crystal": [8.2, 8.2, 8.2]}}, "PBEsol": {"mean_conductivity_at_300_K_W_per_m_K": {"pure": 40.7, "1e17 per cm³": 40.6, "1e18 per cm³": 40.0, "1e19 per cm³": 35.7, "1e20 per cm³": 23.7, "1e21 per cm³": 10.9}, "defects_per_cm3_that_lower_it_by": {"a tenth": 7.6e+18, "half": 1.7e+20}, "with_1e20_defects_per_cm3": {"fall_at_300_K_percent": 42, "added_thermal_resistivity_at_300_K_m_K_per_kW": 18, "conductivity_at_300_K_with_part_of_the_scattering_W_per_m_K": {"the change of mass alone": 26.5, "the change of the bonds alone": 36.8}, "other_conductivities_W_per_m_K": {"at 200 K": {"pure": 68.7, "with_defects": 34.0}, "at 400 K": {"pure": 28.0, "with_defects": 18.1}, "at 600 K": {"pure": 16.6, "with_defects": 12.1}, "with boundaries that limit free paths to 20 nm, at 300 K": {"pure": 5.02, "with_defects": 4.2}, "with boundaries that limit free paths to 100 nm, at 300 K": {"pure": 12.2, "with_defects": 8.58}, "with boundaries that limit free paths to 1000 nm, at 300 K": {"pure": 25.9, "with_defects": 15.4}}, "below_which_half_of_the_heat_is_carried_by_relaxation_times_at_300_K": {"frequency_THz": {"pure": 1.3}, "free_path_nm": {"pure": 400}}, "mean_scattering_rates_of_phonons_at_300_K_per_ns": {"0.5 THz": {"by_the_defects": 0.058, "by_their_mass_alone": 0.048, "by_their_bonds_alone": 0.0032, "in_the_pure_crystal": 1.7}, "1 THz": {"by_the_defects": 3.2, "by_their_mass_alone": 1.6, "by_their_bonds_alone": 0.1, "in_the_pure_crystal": 3.1}, "1.5 THz": {"by_the_defects": 71, "by_their_mass_alone": 32, "by_their_bonds_alone": 6.4, "in_the_pure_crystal": 17}, "2 THz": {"by_the_defects": 27, "by_their_mass_alone": 19, "by_their_bonds_alone": 14, "in_the_pure_crystal": 35}, "3 THz": {"by_the_defects": 7.0, "by_their_mass_alone": 5.0, "by_their_bonds_alone": 2.9, "in_the_pure_crystal": 35}}}, "lowest_resonance": "none up to 3.3 THz, below which over 90% of the pure crystal's heat is carried", "the_guest's_neighbours": [{"to": "4 Sb", "distance_Å": 2.79, "stretching_constant_eV_per_Å2": 5.2}], "Al's_neighbours_in_the_pure_crystal": [{"to": "4 Sb", "distance_Å": 2.67, "stretching_constant_eV_per_Å2": 5.0}], "principal_stiffnesses_against_moving_that_atom_alone_eV_per_Å2": {"In": [7.4, 7.4, 7.5], "Al in the pure crystal": [7.9, 7.9, 7.9]}}}, "structure": {"host": {"cell_in_Å": {"r²SCAN": {"a": 6.184}, "PBEsol": {"a": 6.169}}, "sites_in_r²SCAN": [["Al", "4a", 0.0, 0.0, 0.0], ["Sb", "4c", 0.25, 0.25, 0.25]], "starting_structure": "a measured one from the Crystallography Open Database"}, "the_guest's_place_in_r²SCAN_as_fractions_of_the_cell": [0.999, 0.001, 0.001], "nearby_atoms_in_r²SCAN_in_Å_from_the_guest_with_x_along_a_and_y_in_the_plane_of_a_and_b": [["In", 0.0, 0.0, 0.0], ["Sb", 1.63, 1.62, 1.61], ["Sb", -1.62, -1.63, 1.62], ["Sb", -1.61, 1.61, -1.63], ["Sb", 1.62, -1.62, -1.62], ["Al", -3.11, 3.11, -0.01], ["Al", -3.11, -0.01, 3.11], ["Al", 0.01, 3.11, 3.11], ["Al", 3.12, 3.11, -0.01], ["Al", -3.11, -3.12, 0.0], ["Al", -3.11, -0.01, -3.12], ["Al", 0.01, 3.11, -3.12], ["Al", 3.12, 0.0, 3.11], ["Al", 0.01, -3.12, 3.11], ["Al", 3.12, -3.12, -0.01], ["Al", 0.01, -3.12, -3.12], ["Al", 3.12, -0.01, -3.12]]}, "notes": {"on all the methods": ["These values are for this defect alone, spread at random, with no clusters or precipitates. The higher concentrations may be far more than the crystal can dissolve.", "In r²SCAN the defect has less symmetry in the small supercell than in the large one. So where HSE06 and PBEsol split neighbours or stiffnesses that are alike in r²SCAN, that's probably their small supercell's doing.", "Spin–orbit coupling is left out.", "In r²SCAN, the added resistivity at 1e20 per cm³ changes by 0.78% without the finest mesh of wavevectors, by relaxation times, and by under 0.1% if the second neighbours' own force constants come from the strain alone.", "The pure crystal's own force constants and scattering rates were calculated once beforehand, in 218 core-hours, which the runs below leave out."], "on PBEsol": ["Left free, it lost some of the symmetry of r²SCAN's structure in the small supercell, but gained only 3 meV by that. The single k-point lacks that symmetry too and is the likely cause, so it was relaxed again with the symmetry held, and that is the structure used."]}, "run_times": ["r²SCAN relaxation in VASP, 4 runs (64 to 216 atoms): 399 to 1,614 s each on 32 vCPUs (AMD EPYC, Intel Xeon).", "r²SCAN relaxation in VASP (64 atoms): 51 s on 16 vCPUs (AMD EPYC).", "r²SCAN force constants in VASP (64 atoms): 633 s on 16 vCPUs (AMD EPYC).", "the change in the force constants, and the supercell's stability, 4 runs: 2 to 3 s each on 4 vCPUs (AMD EPYC, Intel Xeon).", "r²SCAN force constants in VASP, 2 runs (216 atoms): 1,573 to 2,701 s each on 32 vCPUs (AMD EPYC, Intel Xeon).", "the T-matrix, and the Boltzmann equation in phono3py, 3 runs: 348 to 405 s each on 16 vCPUs (AMD EPYC).", "the scattering's phase shifts, for any resonances, 3 runs: 74 to 91 s each on 16 vCPUs (AMD EPYC, Intel Xeon).", "HSE06 relaxation in VASP (64 atoms): 534 s on 16 vCPUs (AMD EPYC).", "HSE06 force constants in VASP (64 atoms): 1,677 s on 16 vCPUs (AMD EPYC).", "PBEsol relaxation in VASP, 2 runs (64 atoms): 84 to 241 s each on 16 vCPUs (AMD EPYC).", "PBEsol force constants in VASP (64 atoms): 187 s on 16 vCPUs (AMD EPYC)."]}